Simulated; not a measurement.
{"formula": "Li4CrTaO6", "space_group": "C2", "property": "relaxed structure and formation energy", "method": {"name": "r²SCAN+U (U = 1 eV on Cr)", "program": "dft", "known_error": "On oxides and halides with a U in our tests, it missed measured formation enthalpies by 0.03 eV per atom and volumes by 1% on average. Its competing phases and elements may have used any of our builds. Put on one zero, their energies agreed within 0.13 meV per atom in nine of ten, but about one magnetic run in fifty ended in another state."}, "notes": ["A learned potential took the relaxation's first steps, and DFT finished it. No distortion of lower symmetry was looked for, except any that an order of spins or orbitals brings, so the crystal may be unstable against one.", "The values with spin–orbit coupling rest on a further run, with no atom moved and the spins started along c. All the others leave it out.", "The hull is built from a list of measured and predicted phases of these elements, in the same method. Most of those were relaxed by a learned potential and then loosely by DFT, which in a few left the potential's cell as it was.", "The energies of the metals with a U, and of O₂, F₂ and Cl₂, each have a shift that is fitted to measured formation enthalpies.", "A label such as Li1 counts that element's sites, in the structure's order.", "The formation energy is relative to bcc Li, Cr's fitted energy, bcc Ta and O₂'s fitted energy.", "Our list of phases has no other structure of this formula, so none was compared.", "Its gap is called direct or indirect in the zone of the magnetic cell, which is twice as large as the crystal's primitive cell and folds its bands.", "In our tests on oxides, the gap in r²SCAN with a U missed measured ones by 0.5 eV on average, and was about as often too wide as too narrow.", "r²SCAN+U can choose the wrong magnetic order, or give one to a crystal that really has none."], "caution": "Some of these results are doubtful; see the notes after them.", "values": {"formation_energy_eV_per_atom": -2.649, "energy_above_hull_meV_per_atom": 11, "band_gap_eV": 3.54, "gap_is_direct": false, "least_direct_gap_eV": 3.55, "density_g_per_cm3": 5.45, "volume_Å3_per_atom": 9.06, "magnetic_order": "antiferromagnetic", "kind_of_order_is_decided_in_this_method": false, "net_moment_μB_per_formula_unit": 0.0, "formation_energy_with_spin_orbit_eV_per_atom": -2.648, "band_gap_with_spin_orbit_eV": 3.52, "dimensions_of_bonding": 3, "is_polar": true, "nearest_neighbours_Å": {"Cr–O": 1.99, "Ta–O": 1.99, "Li–O": 2.05}, "neighbours": {"Li1, Li2 and Li3": "6 O at 2.05 to 2.27 Å [LiO₆ octahedron, uneven bonds, angles 83 to 98°]", "Li4": "6 O (2 at 2.11, 2 at 2.12 and 2 at 2.13 Å) [LiO₆ octahedron, angles 85 to 95°]", "Cr": "6 O (2 at 1.99, 2 at 2.00 and 2 at 2.01 Å) [CrO₆ octahedron, angles 84 to 92°]", "Ta": "6 O (4 at 1.99 and 2 at 2.00 Å) [TaO₆ octahedron, angles 85 to 92°]", "O1, O2 and O3": "1 Ta at 1.99 to 2.00 Å, 1 Cr at 1.99 to 2.01 Å and 4 Li at 2.05 to 2.27 Å"}, "shortest_distances_of_other_pairs_Å": {"Li–Li": 2.8, "Li–Cr": 2.89, "Cr–Ta": 2.94, "Li–Ta": 2.95}, "lowest_mixture_of_other_formulas": [{"formula": "Li3TaO4", "space_group": "C2/c", "share_of_atoms": 0.667, "formation_energy_eV_per_atom": -2.784, "structure_is_from": "the Materials Project"}, {"formula": "LiCrO2", "space_group": "R-3m", "share_of_atoms": 0.333, "formation_energy_eV_per_atom": -2.41, "structure_is_from": "the Materials Project"}], "energy_above_that_mixture_meV_per_atom": 11}, "structure": {"cell": {"a": 5.108, "b": 8.842, "c": 5.108, "beta": 109.46}, "sites": [["Li", "2a", 0, 0, 0], ["Li", "2a", 0, 0.3168, 0], ["Li", "2a", 0, 0.6754, 0], ["Li", "2b", 0, 0.1611, 0.5], ["Cr", "2b", 0, 0.8292, 0.5], ["Ta", "2b", 0, 0.4951, 0.5], ["O", "4c", 0.2249, 0.6612, 0.7339], ["O", "4c", 0.2465, 0.4861, 0.2709], ["O", "4c", 0.2481, 0.8386, 0.2691]], "relaxed_in": "r²SCAN+U (U = 1 eV on Cr)", "before_relaxation": {"source": "a calculated one from the Open Quantum Materials Database", "space_group": "C2", "cell": {"a": 5.102, "b": 8.827, "c": 5.097, "beta": 109.56}, "sites": [["Li", "2a", 0, 0, 0], ["Li", "2a", 0, 0.315, 0], ["Li", "2a", 0, 0.6699, 0], ["Li", "2b", 0, 0.1603, 0.5], ["Cr", "2b", 0, 0.8281, 0.5], ["Ta", "2b", 0, 0.4939, 0.5], ["O", "4c", 0.2295, 0.6597, 0.7365], ["O", "4c", 0.2452, 0.487, 0.2665], ["O", "4c", 0.2487, 0.836, 0.2659]]}}, "notes_on_the_results": {"notes": ["Through their 6 O, Li1 to Li3 each share edges with 8 Li, 2 Cr and 2 Ta, and corners with 2 Li (Li–O–Li 172 to 174°), 2 Cr and 2 Ta. Through its 6 O, Li4 shares edges with 6 Li, 3 Cr and 3 Ta, and corners with 6 Li (Li–O–Li 172 to 174°). Through its 6 O, Cr shares edges with 9 Li and 3 Ta, and corners with 6 Li. Through its 6 O, Ta shares edges with 9 Li and 3 Cr, and corners with 6 Li.", "The magnetic order is undecided, since the lowest states are too close to rank with confidence.", "The gap depends on the order: in r²SCAN+U and on the same k-points, another state, with a net moment of 3.0 μB per formula unit, has a gap that is 0.24 eV narrower.", "Occupations of the d shells' natural orbitals, out of 1 for each spin, with U = 1 eV on Cr: Cr, majority 0.99 × 2, 0.98, 0.31 × 2 and minority 0.24 × 2, 0.10 × 3."]}, "run_times": {"relaxation_and_ground_state": ["The learned potential PET-OMat, first guess at the structure, which DFT may not use (12 atoms): 11 s on 4 vCPUs (AMD EPYC).", "r²SCAN+U single point, 10 runs: from 6 s (12 atoms, 84 k-points, light settings) to 20 s (12 atoms, 100 k-points, spin-polarised) on 4 vCPUs, summing to 2.0 min.", "r²SCAN+U single point, 5 runs (spin-polarised): from 6 s (24 atoms, 48 k-points, light settings) to 28 s (24 atoms, 225 k-points) on 16 vCPUs, summing to 80 s.", "r²SCAN+U relaxation (12 atoms, 100 k-points, spin-polarised, 6 steps): 13 s on 16 vCPUs (Intel Xeon).", "r²SCAN+U single point with band energies, 3 runs (24 atoms, spin-polarised): from 7 s (32 k-points, bands at 11 k-points) to 26 s (225 k-points, bands at 49 k-points) on 16 vCPUs (AMD EPYC), summing to 57 s.", "r²SCAN+U+SOC single point with band energies (24 atoms, 32 k-points, bands at 11 k-points): 12 s on 16 vCPUs (AMD EPYC).", "Together these used 52 vCPU-minutes."]}}